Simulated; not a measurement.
{"formula": "Zr6IrC4", "space_group": "Cmcm", "property": "plasma frequency and Fermi velocity", "method": {"name": "r²SCAN", "program": "The DFT code and BoltzTraP2 26.3.1", "known_error": "In our tests on 28 metals, its plasma frequencies missed the measured ones by 13% in the median and were mostly too high, most of all in the magnets Fe and FeSn, at 1.7 and 2.6 times the measured."}, "notes": ["BoltzTraP2 interpolated the bands from 840 irreducible k-points. The sums over the Fermi surface are at 300 K, without spin–orbit coupling. The plasma frequency is Drude's, unscreened. All electrons are taken to have one mean free path λ, which isn't calculated. Correlations that make electrons heavier are left out."], "values": {"plasma_frequency_eV": 2.28, "rms_fermi_velocity_1e5_m_per_s": 3.53, "resistivity_times_mean_free_path_1e-16_ohm_m2": 36.9, "lowest_plasma_frequency_eV": 1.67, "highest_plasma_frequency_eV": 3.07, "resistivity_times_mean_free_path_along_best_axis_1e-16_ohm_m2": 22.5, "resistivity_times_mean_free_path_along_worst_axis_1e-16_ohm_m2": 64.6}, "structure": {"cell": {"a": 3.36, "b": 11.187, "c": 17.704}, "sites": [["Zr", "4a", 0, 0, 0], ["Zr", "4c", 0, 0.1584, 0.25], ["Zr", "8f", 0, 0.2765, 0.5784], ["Zr", "8f", 0, 0.4563, 0.1515], ["Ir", "4c", 0, 0.8377, 0.25], ["C", "8f", 0, 0.0906, 0.1217], ["C", "8f", 0, 0.3612, 0.0393]], "relaxed_in": "r²SCAN", "starting_structure": "a calculated one from the Alexandria database"}, "ground_state": {"method": "r²SCAN", "program": "dft", "energy_above_hull_meV_per_atom": 13, "magnetic_order": "none"}, "notes_on_the_results": {"notes": ["The plasma frequency is 3.07 eV along a, 1.81 along c and 1.67 along b, with a root mean square of 2.28. On their own k-mesh, these sums have 0.24 states per eV and atom at the Fermi level.", "The resistivity times λ is 22.5 × 10⁻¹⁶ Ω m² along a, 46.6 along c and 64.6 along b, with a harmonic mean of 36.9."]}, "run_times": {"this_property": ["r²SCAN single point with band energies, 7 runs (22 atoms, 160 k-points): from 21 s (bands at 54 k-points) to 96 s (bands at 840 k-points) on 16 vCPUs, summing to 6.3 min.", "BoltzTraP2, band interpolation and Boltzmann transport, 4 runs (22 atoms, 9 bands): from 3 s (54 irreducible k-points) to 6 s (840 irreducible k-points) on 4 vCPUs (AMD EPYC), summing to 17 s.", "Together these used 1.7 vCPU-hours."]}}